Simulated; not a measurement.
{"formula": "Mo2C", "space_group": "Pbcn", "property": "relaxed structure and formation energy", "method": {"name": "r²SCAN", "program": "dft", "known_error": "On alloys and other crystals with few anions or none in our tests, it missed measured formation enthalpies by 0.05 eV per atom and volumes by 1.5% on average."}, "notes": ["A learned potential took the relaxation's first steps, and DFT finished it. No distortion of lower symmetry was looked for, except any that an order of spins or orbitals brings, so the crystal may be unstable against one.", "The hull is built from a list of measured and predicted phases of these elements, in the same method. Most of those were relaxed by a learned potential and then loosely by DFT, which in a few left the potential's cell as it was.", "In our tests the cohesive energies of 22 transition metals missed by 0.4 eV per atom on average, and a compound carries its elements' errors in proportion.", "The states at the Fermi level are averaged over about 0.1 eV.", "The formation energy is relative to bcc Mo and graphite."], "values": {"formation_energy_eV_per_atom": -0.133, "energy_above_hull_meV_per_atom": 0, "cohesive_energy_eV_per_atom": 6.42, "band_gap_eV": 0.0, "states_at_fermi_level_per_eV_per_atom": 0.51, "unenhanced_sommerfeld_coefficient_mJ_per_K2_per_mol_of_atoms": 1.21, "density_g_per_cm3": 9.09, "volume_Å3_per_atom": 12.41, "magnetic_order": "none", "dimensions_of_bonding": 3, "is_polar": false, "nearest_neighbours_Å": {"Mo–C": 2.09}, "neighbours": {"Mo": "3 C (1 at 2.09, 1 at 2.10 and 1 at 2.13 Å) and 12 Mo at 2.87 to 3.03 Å", "C": "6 Mo (2 at 2.09, 2 at 2.10 and 2 at 2.13 Å) [CMo₆ octahedron]"}, "lowest_mixture_of_other_formulas": [{"formula": "MoC", "space_group": "P-6m2", "share_of_atoms": 0.667, "formation_energy_eV_per_atom": -0.159, "structure_is_from": "the Materials Project"}, {"formula": "Mo", "share_of_atoms": 0.333}], "energy_above_that_mixture_meV_per_atom": -27}, "measured": ["The measured bulk modulus is 307 GPa, by high-pressure x-ray diffraction (Haines et al., Journal of Physics Condensed Matter, 2001).", "The measured electron–phonon coupling is 0.51, by McMillan's formula, on a polycrystal (Li et al., arXiv:2410.15099, 2024).", "The measured superconducting critical temperature is 2.68 K, by resistivity, on a polycrystal (Li et al., arXiv:2410.15099, 2024).", "Another published value of the superconducting critical temperature is 3.2 K, by magnetisation measurements, on a powder (Shang et al., arXiv:2409.02380, 2024).", "The measured Sommerfeld coefficient is 5.62 mJ/K² per mole of formula units, at a low temperature, from the heat capacity, on a polycrystal (Li et al., arXiv:2410.15099, 2024).", "Measured: Sommerfeld coefficient 2.27 mJ/(K²·mol of atoms) (α-Mo2C, orthorhombic, carbon ordered, low-temperature heat capacity).", "Measured: Sommerfeld coefficient 1.87 mJ/(K² mol of atoms) (at a low temperature, from the heat capacity, on a polycrystal).", "Measured: band gap 0 eV (alpha-Mo2C, orthorhombic, a metal, no gap).", "Measured on Mo2C (β, hexagonal, P63/mmc): cohesive energy 7.18 eV per atom (atomization energy from thermochemical data at 298 K).", "Measured: density 9.18 g/cm³ (orthorhombic, 298 K).", "Measured: density 9.18 g/cm³ (β, orthorhombic).", "Measured: density 8.9 g/cm³ (α).", "Measured: formation enthalpy -0.181 eV/atom (orthorhombic, 298 K).", "Measured: formation enthalpy -52.3 kJ/mol, or -0.181 eV/atom (orthorhombic, 298 K).", "Measured: formation enthalpy -52.3 kJ/mol (orthorhombic, 298 K)."], "structure": {"cell": {"a": 4.722, "b": 6.056, "c": 5.209}, "sites": [["Mo", "8d", 0.2455, 0.1223, 0.0794], ["C", "4c", 0, 0.3776, 0.25]], "relaxed_in": "r²SCAN", "before_relaxation": {"source": "a calculated one from the Materials Project", "space_group": "Pbcn", "cell": {"a": 4.729, "b": 6.053, "c": 5.21}, "sites": [["Mo", "8d", 0.2455, 0.122, 0.0795], ["C", "4c", 0, 0.3775, 0.25]]}}, "notes_on_the_results": {"notes": ["Another structure of this formula, one from Alexandria in space group Pnnm, lies 1 meV per atom above the crystal, which counts as a tie, and has nearly the same volume.", "The relaxed crystal is itself among the listed phases, one from the Materials Project, and the Materials Project or the COD lists a sample in its space group.", "No lower state came from starting with parallel spins."]}, "run_times": {"relaxation_and_ground_state": ["r²SCAN single point, 5 runs (12 atoms): from 13 s (240 k-points, light settings) to 65 s (240 k-points, spin-polarised, light settings) on 4 vCPUs, summing to 2.1 min.", "r²SCAN relaxation (12 atoms, 252 k-points, 5 steps): 25 s on 16 vCPUs (Intel Xeon).", "r²SCAN single point with band energies (12 atoms, 300 k-points, bands at 270 k-points): 8 s on 16 vCPUs (AMD EPYC).", "Together these used 17 vCPU-minutes."]}}